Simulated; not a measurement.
{"formula": "Fe3Se4", "space_group": "C2/m", "property": "surface energy and work function", "of": {"face": "(2 0 -1)", "termination": "Se, with Se at 0.19 Å and Fe at 0.75 Å beneath it as cut"}, "method": {"name": "r²SCAN on a slab", "program": "dft", "known_error": "In our r²SCAN tests on four faces of Fe and Ni, work functions were 0.25 to 1.0 eV too low, and Fe's mean surface energy matched measurement; other magnets' are untested."}, "notes": ["The slab was started in the crystal's magnetic order, and no other was tried at the face.", "The surface stress is rough: in our test on one face of a metal, it went from 0.8 to 1.9 N/m with the mesh and the thickness.", "Layers, chains or molecules can stay where the learned potential left them, with forces under the limit, so the outer atoms' moves are unsure.", "The moments are sizes, for each element's outermost atoms, however deep those lie. Each is within a sphere whose radius is about 0.4 of its atom's shortest bond, so a change in that bond at the face changes the value by that alone.", "The cut breaks no bond between nearest neighbours.", "The slab is bare and stoichiometric. A learned potential (PET-OMat) chose its cut and starting positions, from which r²SCAN relaxed it. A reconstruction may have been missed, and no other thickness was tried.", "The remaining notes are on the crystal's structure and ground state.", "A real form can lie above another if it is made at high pressure or temperature. DFT can also misrank two forms, as r²SCAN puts rutile above anatase, and hcp Co above bcc.", "Without a U, r²SCAN can turn an insulating sulfide or selenide with moments into a metal, as r²SCAN did GaV₄S₈ in our tests, though most such metals had no gap in HSE06 either.", "r²SCAN can give a metal moments that are too large, or that the real one lacks, and can choose the wrong order."], "caution": "Some of these results are doubtful; see the notes after them.", "values": {"surface_energy_J_per_m2": 0.053, "cleavage_energy_meV_per_A2": 6.6, "work_function_eV": 5.1, "tensile_surface_stress_averaged_over_directions_N_per_m": 0.1, "outer_atoms_move_out_from_slab_middle_A": {"Se": 0.0}, "moment_within_spheres_of_topmost_atoms_μB": {"Fe": 3.1}, "their_moment_within_spheres_in_the_crystal_μB": {"Fe": 3.11}}, "structure": {"cell": {"a": 14.853, "b": 3.445, "c": 7.17, "beta": 128.33}, "sites": [["Fe", "2a", 0, 0, 0], ["Fe", "4i", 0.227, 0, 0.3106], ["Se", "4i", 0.1226, 0, 0.4731], ["Se", "4i", 0.3764, 0, 0.0098]], "relaxed_in": "r²SCAN", "starting_structure": "a measured one from the Crystallography Open Database", "slab": {"atoms": 28, "thickness_A": 13.1, "surface_cell": {"a": 6.6, "b": 6.89, "gamma": 74.6}}}, "ground_state": {"method": "r²SCAN", "program": "dft", "energy_above_hull_meV_per_atom": 83, "magnetic_order": "antiferromagnetic"}, "notes_on_the_results": {"notes": ["The face is weakly bound and r²SCAN lacks long-range dispersion forces, so its surface energy may be too low.", "The remaining notes are on the crystal's structure and ground state.", "The crystal's relaxation moved far from the starting structure.", "Its volume ends 16% larger and its cell's a ends 17% longer than in the measured structure from which it began, which is beyond the usual error.", "Another structure of this formula, one built by analogy with a form of Co₃Se₄, in space group Fd-3m, lies 26 meV per atom below the crystal.", "Another structure of this formula, a measured one (COD 1527086) in space group C2/m too but with its atoms arranged differently, lies 13 meV per atom above the crystal.", "In its magnetic order, a distortion strains the crystal by up to 0.3% and shifts atoms by up to 0.04 Å, which is averaged out in the structure that is given."]}, "run_times": {"this_property": ["The learned potential PET-OMat, first guess at the structure, which DFT may not use (14 atoms): 8 s on 4 vCPUs (AMD EPYC).", "The learned potential PET-OMat, screening and relaxations of candidate slabs (at most 96 atoms, 13 faces): 6.1 min on 16 vCPUs (AMD EPYC).", "r²SCAN relaxation in a fixed cell (28 atoms, 36 k-points, spin-polarised, cell with vacuum, 5 steps): 90 s on 16 vCPUs (AMD EPYC).", "r²SCAN single point, 2 runs (spin-polarised): 71 s (28 atoms, 72 k-points, cell with vacuum) and 89 s (14 atoms, 720 k-points) on 16 vCPUs (AMD EPYC).", "Together these used 2.8 vCPU-hours."]}}